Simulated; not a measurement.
{"formula": "SrLu2O4", "space_group": "Pnma", "property": "point defect", "of": {"defect": "interstitial Lu"}, "method": {"name": "r²SCAN supercell at one k-point, searched from several starting structures in PBEsol, relaxed in VASP, given its energies by single points in our DFT code, corrected for its size, and set against HSE06's band edges", "program": "VASP 6.6.1 for the supercells' structures, with our DFT code for their energies, our DFT code for the band edges and the permittivity, and pydefect 0.10.1 for the correction", "known_error": "This sort of defect wasn't checked systematically, but donors' levels deeper than 0.1 eV were 0.4 eV from measured ones on average, and anion vacancies' 0.6 eV; formation energies were 0.5 eV off for Schottky and Frenkel pairs, nearly all in halides, and a like calculation of neutral oxygen vacancies was 0.8 eV off. All those tests but the oxygen vacancies' had VASP's energies for the supercells, and not our DFT code's. The cells weren't relaxed again in our DFT code, which would usually change the energies only slightly. A capture's relaxation and emission peak are more sensitive to that."}, "notes": ["Charges from +3 to −1 were calculated, in a supercell of 84 atoms whose images lie 10.0 Å apart. There, at one mean-value k-point, away from Γ, VASP relaxed 15 defect structures with PBEsol, and then, with r²SCAN, the best at each charge that the defect held. A relaxation stops, often at its first step in the second functional, once it is predicted to gain under 4 meV more in the first or 8 meV in the second, and that gain is counted. One that runs out of steps may have up to 50 meV left. The size correction (after Kumagai and Oba) uses a static permittivity of 15.9 to 17.7 by axis.", "The remaining notes are on the crystal's structure and ground state.", "The gap in r²SCAN is typically 20 to 30% too narrow, by our tests."], "caution": "Some of these results are doubtful; see the notes after them.", "structure": {"cell": {"a": 9.965, "b": 3.331, "c": 11.73}, "sites": [["Sr", "4c", 0.2462, 0.25, 0.1508], ["Lu", "4c", 0.0739, 0.25, 0.3883], ["Lu", "4c", 0.0786, 0.25, 0.8912], ["O", "4c", 0.0757, 0.25, 0.5762], ["O", "4c", 0.2902, 0.25, 0.8306], ["O", "4c", 0.3776, 0.25, 0.521], ["O", "4c", 0.4816, 0.25, 0.2832]], "relaxed_in": "r²SCAN", "starting_structure": "a calculated one from the Open Quantum Materials Database"}, "values": {"host_band_gap_eV": 5.3, "stable_charges": [3, 1, 0], "transition_levels": [{"charges": "+3/+1", "above_valence_band_eV": 4.4, "below_conduction_band_eV": 0.9}, {"charges": "+1/0", "above_valence_band_eV": 4.56, "below_conduction_band_eV": 0.74}], "formation_energy_with_fermi_level_at_valence_band_top_eV": {"+3": -5.65, "+2": -1.12, "+1": 3.14, "0": null}, "formation_energy_with_fermi_level_in_mid_gap_eV": 2.3, "growth_for_these_energies": {"favours_the_defect": "most", "chemical_potentials_from_elements_at_0_K_eV": {"Lu": -0.45}, "in_equilibrium_with": ["elemental Sr", "solid Lu₂O₃ from the Materials Project"]}, "opposite_growth": {"chemical_potentials_from_elements_at_0_K_eV": {"Lu": -8.09}, "in_equilibrium_with": ["O₂ gas at 1000 K and 1 bar", "solid SrO from the Materials Project"], "adds_to_formation_energy_eV": 7.64}, "unpaired_electrons": {"+3": 0, "+1": 0, "0": null}, "capture_of_a_carrier": {"charge_before": 1, "captures": "hole", "zero_phonon_line_eV": 4.27, "relaxation_energy_eV": 1.14, "mean_phonon_energy_meV": null, "huang_rhys_factor": null, "classical_barrier_to_nonradiative_capture_eV": null, "emission_peak_if_radiative_eV": 3.13, "emission_width_at_300_K_eV": 0.62}}, "ground_state": {"method": "r²SCAN", "program": "our DFT code", "energy_above_hull_meV_per_atom": 0, "magnetic_order": "none"}, "notes_on_the_results": {"notes": ["Aligned by the mean electrostatic potential, HSE06's valence-band top lies 0.94 eV below r²SCAN's, and its conduction-band bottom 0.30 eV above r²SCAN's, whose gap is 4.06 eV with the supercell's settings. Unless it is said below, a deep level stays put while those edges move, so its depth changes by that edge's shift.", "The formation energies and levels are from single points in our DFT code with r²SCAN, at the same k-point, on the structures that VASP relaxed: the perfect cell's and the defect's at charges of +3, +2, +1, 0 and −1. The elements' energies are our DFT code's too, as the chemical potentials are. The structures, the spins, the orbitals that decide which states count and the relaxation that follows a capture are VASP's. So are r²SCAN's own gap and band edges above.", "The level (+3/+1) takes more than one electron at once (negative U), and there the charge +2 lies 0.13 eV higher.", "At a charge of +3, it has 5 O at 2.04 to 2.22 Å, and one Sr atom has moved 0.8 Å away from it. At a charge of +1, it has 4 O at 2.02 to 2.13 Å, and 2 Lu atoms have moved 0.9 Å away from it. At a charge of 0, with one unpaired electron and 55% of the atoms' spin on two Lu, it has 4 O at 2.05 to 2.12 Å, and 2 Lu atoms have moved 1.0 Å away from it.", "From its element at 0 K, whatever else that would form, it costs 0.45 eV less.", "At a charge of +1 the defect can capture a hole from the valence-band top, which frees 4.27 eV. The atoms then rearrange, by 47.7 amu^½ Å in mass-weighted distance, and give 1.14 eV to phonons, so the emission peaks at 3.13 eV. Of that relaxation, 0.25 eV is the correction for the cell's size, mostly for the ions' polarisation beyond it. The motion and its forces are only those within the cell. An atom moves by 1.5 Å or more, so that distance is too long if a like site lies nearer. By the forces that set off that motion, the phonons' mean energy is 38 meV, and so the Huang–Rhys factor is 30. That makes the band 0.49 eV wide at half its height in the cold, and 0.62 eV at 300 K. The two states' parabolas cross 2.2 eV up, which is the classical barrier to capture without light. Any error in HSE06's gap passes into these energies. This capture is at the level (+2/+1), 4.27 eV above the valence-band top and 1.03 eV below the conduction-band bottom. That isn't among the levels above, since the state at a charge of +2 misses being stable by 0.13 eV where it comes nearest. In that state, with one unpaired electron and 35% of the atoms' spin on one Lu, it has 5 O at 2.08 to 2.26 Å and 1 Sr at 2.53 Å, and one Sr atom has moved 0.8 Å away from it. One pair of parabolas doesn't describe so long a move, so the phonons' energy, the Huang–Rhys factor and the barrier can't be trusted. In our tests in GaN, this method's emission peaks were 0.15 to 0.9 eV too low.", "With the Fermi level at the valence-band top, the formation energy is 14.24 eV at a charge of −1. By these runs that charge is never stable, and in a larger cell the defect may not keep it.", "O₂ is taken as no richer than at 1000 K and 1 bar, and all else is at 0 K. With the Fermi level near enough to the valence-band top its energy is below zero, so it would form until it had pushed the Fermi level back.", "Each charge's spin was chosen at a k-point that splits degenerate levels, and in PBEsol unless another came close there, so a higher one may be the true one. Only its likeliest places were calculated, so a lower one may have been missed. Only the nearest neighbours are listed, so longer bonds may be left out. HSE06 often makes so wide a gap too narrow, by a few tenths of an eV or, in the widest, by over 2 eV, so levels may lie further from one edge or both than is given, and one just inside the true gap may be missed. The edges' error also passes into the formation energies of charged states, and of those with a shallow or localised carrier.", "At some charges this defect may be lower with a carrier that traps itself beside it, since such a trap wasn't sought at every charge. So the values that this is likeliest to change aren't given, and the others are for the structures that were found.", "The remaining notes are on the crystal's structure and ground state.", "Learned potentials relaxed some other structures of this formula and put them higher, and DFT didn't calculate them, so one may still be lower."]}, "run_times": {"this_property": ["Our DFT code, r²SCAN single point (28 atoms, 24 k-points): 17 s on 4 vCPUs (AMD EPYC).", "Our DFT code, HSE06 single point (28 atoms, 12 k-points): 86 s on 16 vCPUs (AMD EPYC).", "Our DFT code, r²SCAN single point with band energies (28 atoms, 48 k-points, bands at 4 k-points): 30 s on 4 vCPUs (AMD EPYC).", "Our DFT code, r²SCAN DFPT Γ-point phonons, permittivity and Born charges with their ground state (28 atoms, 24 k-points, further k-points of its own for the field's response): 2.2 min on 16 vCPUs (AMD EPYC).", "pydefect, finite-size charge corrections, 18 runs: 2 to 3 s each on 4 vCPUs, summing to 38 s.", "Our DFT code, r²SCAN single point, 6 runs (1 k-point): from 44 s (84 atoms) to 3.0 min (85 atoms, spin-polarised, charged cell) on 4 vCPUs (Intel Xeon), summing to 10 min.", "Its runs, timed or not, include those on the perfect crystal, and any on an element, but not those behind its hull of competing phases."]}}